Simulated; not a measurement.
{"material": "amorphous SiO₂/largely crystalline HfO₂ with an oxide layer of 50% Cs and 50% Gd", "family": "dipole layers between amorphous silica and largely crystalline hafnia", "design": {"dopant": "Gd", "codopant": "Cs", "share": 50}, "added_cations_1e14_per_cm2": {"Cs": 3.63, "Gd": 3.63}, "method": "Learned potentials made this structure. NEP89 quenched the two films, and PET-MAD relaxed them, and then, with every mass set to 25 u, melted the middle of the stack at 5000 K, held it at 3200 K for 4.5 ps, cooled it to 1400 K in 9 ps and then to 100 K, and relaxed it. r²SCAN in VASP at 420 eV (PAW, Γ point, dipole correction) then relaxed it for up to 12 steps, towards 0.12 eV/Å. Atoms tagged 0 stayed where the potentials put them, and those tagged 2 moved as one body. A threshold shift is the vacuum step of a blank, which is the same stack with a layer of HfO₂, less this stack's. The learned potential is poor for open 4f shells, so it melted Y in place of Gd, and only the DFT relaxation tells the two apart. There Gd is trivalent, with its 4f electrons held in the core, so their levels are left out of the gap. Our DFT code has no PAW file of Eu, Gd or Yb with 4f in the core, so VASP calculated these cells. The undoped ones are our DFT code's.", "check_against_measurements": "This method missed its check: for six elements, differences between mean shifts were 0.32 V off, where 0.25 was allowed and predicting no change gives 0.44. That supports a large change's direction, and not its size. The other quantities are unchecked. No measured shift was compared for Cs. Measured with Gd alone, in other stacks: about −0.35 V from a cap of unknown dose, though +0.11 V without the gate's silicon overlayer (Caraveo-Frescas et al., Applied Physics Letters, 2012).", "limits": "There is no silicon channel, gate metal or fixed charge, and the layer was put at the interface by hand. The potentials have no explicit long-range electrostatics. PET-MAD's energies favour large dipoles more than r²SCAN's do, so it probably exaggerates differences between layers. The slab's free faces can set its gap. The melt's height is fixed by an assumed volume for each oxide, which the added thickness mostly repeats.", "note": "This is one small glass. Its step scatters from glass to glass by 0.6 to 1.2 V, depending on the layer, so only the mean of many is a prediction. A state's shares are of its weight inside VASP's PAW spheres, and another division would give other shares.", "zero_of_the_shifts": "The blank only adds HfO₂ to HfO₂, which should shift nothing, yet its vacuum step lies 0.26 ± 0.05 V from that of the stack with no layer, for an unknown cause. So the zero of these shifts is unsure by about that much, and those from the blank were mostly more negative than the measured ones.", "threshold_shift_of_all_cells_V": {"mean": -1.103, "standard_error": 0.09, "cells": 126, "mean_from_the_stack_with_no_layer": -0.842}, "r2SCAN": {"vacuum_step_hafnia_less_silica_eV": -1.334, "slab_gap_eV": 3.226, "highest_filled_state_shares": {"Si": 0.01, "O": 0.98, "Hf": 0.0, "Cs": 0.0, "Gd": 0.0}, "lowest_empty_state_shares": {"Si": 0.0, "O": 0.14, "Hf": 0.86, "Cs": 0.0, "Gd": 0.0}, "threshold_shift_V": -0.507, "largest_force_left_eV_per_angstrom": 0.337, "dopants": {"Cs": {"effective_coordination_number": 7.23, "oxygen_bond_angstrom": 3.161, "share_of_its_oxygens_on_Si": 0.78, "share_of_its_oxygens_on_Hf": 0.33}, "Gd": {"effective_coordination_number": 4.92, "oxygen_bond_angstrom": 2.258, "share_of_its_oxygens_on_Si": 0.53, "share_of_its_oxygens_on_Hf": 0.47}}, "Si_O_Si_bridges": 42, "oxygens_on_one_Si": 12, "O_O_bonds": 0}, "structure_from_the_learned_potentials": {"cell_angstrom": [10.5, 10.5, 30.0], "elements": "Si O O O O Si Si O O O Si O Si O O Si Si O Si Si O O O O O O O Si O O Si O O O O O O O Si O Si Si O O Si O Si O O O O Si O O O O Si O O O Si O O Si O O Si O O Si Si Si O O O O Hf O O Hf Hf O O O O O Hf O O O O O Hf O O O Hf O O O O O O Hf O O Hf Hf Hf O O O O O Hf O O Hf Hf Hf O O Hf O O Hf O O O O Hf Hf O O Hf O Hf O Hf Hf O Hf Hf O Cs O O O Gd O O Gd O Cs O Gd O Cs Cs Gd", "tags": "1111101001001000110101010100110100111100100110101001001000011110010110111121112112111211121211222122111121221212211111122222212121221122221222221111111111111111", "positions_angstrom": [[8.616, 3.754, 16.376], [5.699, 1.673, 16.332], [4.177, 9.976, 14.25], [10.222, 10.194, 11.76], [8.241, 5.017, 12.736], [1.683, 9.349, 5.984], [9.283, 6.701, 9.685], [3.358, 4.165, 8.58], [4.925, 0.256, 5.742], [8.959, 7.939, 10.709], [9.61, 0.079, 6.169], [5.833, 0.377, 8.209], [2.592, 5.348, 13.927], [0.012, 7.313, 8.861], [5.95, 8.423, 5.413], [5.747, 9.278, 8.479], [7.445, 2.732, 9.863], [2.374, 6.4, 12.695], [7.364, 8.308, 6.257], [5.626, 2.898, 17.342], [2.105, 6.207, 7.828], [1.818, 4.616, 10.396], [8.967, 1.576, 5.991], [8.499, 5.115, 15.564], [4.511, 8.769, 7.533], [5.357, 9.523, 10.027], [7.072, 8.589, 7.84], [4.584, 9.181, 5.939], [8.67, 2.906, 11.01], [2.597, 3.927, 12.99], [1.116, 0.447, 8.289], [3.776, 5.75, 14.91], [8.209, 4.13, 6.681], [3.106, 8.949, 5.261], [0.096, 4.181, 12.463], [3.649, 8.525, 11.989], [6.536, 1.468, 10.469], [4.658, 0.513, 11.916], [8.014, 2.541, 6.913], [8.266, 6.064, 8.581], [10.121, 8.542, 11.776], [0.682, 6.831, 7.456], [0.907, 7.991, 6.378], [1.214, 2.152, 11.398], [5.099, 0.73, 10.354], [1.533, 2.036, 8.274], [1.097, 0.517, 11.369], [8.243, 2.182, 8.485], [9.64, 5.392, 10.522], [2.145, 10.183, 7.296], [6.48, 2.259, 6.505], [1.515, 3.724, 11.739], [10.131, 0.107, 7.726], [10.202, 5.732, 6.8], [7.149, 3.715, 17.355], [7.892, 6.78, 6.088], [8.597, 5.654, 7.031], [3.987, 2.076, 7.314], [8.492, 9.428, 5.849], [6.59, 4.034, 9.813], [2.559, 7.435, 11.487], [3.226, 6.701, 10.13], [8.589, 2.354, 15.59], [5.31, 1.259, 6.946], [0.48, 10.253, 5.29], [3.848, 1.672, 9.743], [3.064, 2.584, 8.513], [1.346, 0.026, 9.833], [2.161, 0.06, 12.514], [2.675, 5.5, 9.148], [3.682, 9.997, 12.73], [9.146, 4.318, 11.629], [3.672, 7.752, 20.826], [5.213, 10.478, 18.914], [1.893, 9.178, 22.925], [8.093, 0.578, 18.839], [7.042, 9.227, 19.143], [5.444, 7.908, 18.981], [8.892, 9.178, 22.923], [3.661, 9.055, 19.215], [1.926, 6.62, 20.565], [3.644, 8.851, 24.738], [5.454, 5.128, 19.276], [2.036, 5.23, 18.779], [0.075, 0.445, 20.997], [1.889, 1.205, 22.723], [0.134, 4.214, 19.118], [0.259, 5.262, 20.97], [3.558, 5.212, 21.022], [5.392, 3.926, 22.924], [7.038, 2.508, 20.981], [8.893, 3.93, 22.927], [5.448, 6.662, 20.618], [9.195, 2.989, 19.818], [3.642, 1.159, 24.678], [0.141, 6.411, 24.688], [3.644, 10.29, 23.207], [8.818, 5.453, 19.136], [7.143, 6.41, 24.683], [1.894, 3.929, 22.922], [0.268, 7.835, 20.532], [7.056, 10.416, 21.031], [3.681, 10.456, 21.044], [5.385, 1.256, 20.563], [0.145, 3.6, 24.737], [0.469, 7.565, 16.862], [5.392, 7.705, 24.314], [0.142, 10.292, 23.208], [7.287, 4.024, 19.645], [7.141, 3.6, 24.739], [3.634, 8.681, 17.096], [0.142, 8.853, 24.737], [8.89, 1.206, 22.727], [5.668, 2.609, 18.96], [3.653, 3.99, 19.344], [7.168, 5.312, 21.149], [3.708, 2.44, 20.618], [8.711, 1.246, 20.629], [8.983, 6.875, 20.556], [8.892, 7.706, 24.314], [8.894, 6.457, 22.729], [3.644, 6.409, 24.686], [5.392, 2.454, 24.313], [5.39, 1.205, 22.727], [0.142, 1.159, 24.68], [1.961, 1.133, 20.521], [7.141, 8.851, 24.738], [10.38, 10.318, 17.146], [5.39, 6.453, 22.73], [2.131, 7.705, 18.834], [8.893, 2.454, 24.313], [1.892, 7.707, 24.317], [1.551, 2.76, 19.374], [7.183, 7.802, 20.74], [0.143, 5.044, 23.214], [5.394, 9.176, 22.921], [3.643, 5.043, 23.212], [7.143, 1.158, 24.684], [0.336, 8.834, 18.359], [7.143, 5.041, 23.212], [1.891, 6.457, 22.733], [1.893, 2.454, 24.309], [7.144, 10.292, 23.21], [3.642, 3.6, 24.737], [6.111, 6.482, 11.207], [6.956, 9.408, 16.952], [1.283, 5.413, 14.904], [1.097, 8.045, 11.205], [8.473, 0.495, 16.744], [1.965, 10.279, 19.054], [4.231, 3.733, 17.296], [9.808, 5.936, 14.083], [9.974, 3.766, 17.283], [6.136, 2.849, 13.351], [8.892, 8.369, 18.943], [5.003, 10.069, 16.268], [9.814, 7.889, 13.193], [1.614, 2.018, 15.834], [6.151, 6.495, 16.402], [2.362, 6.728, 16.765]]}, "structure_after_r2SCAN": {"cell_angstrom": [10.5, 10.5, 30.0], "elements": "Si O O O O Si Si O O O Si O Si O O Si Si O Si Si O O O O O O O Si O O Si O O O O O O O Si O Si Si O O Si O Si O O O O Si O O O O Si O O O Si O O Si O O Si O O Si Si Si O O O O Hf O O Hf Hf O O O O O Hf O O O O O Hf O O O Hf O O O O O O Hf O O Hf Hf Hf O O O O O Hf O O Hf Hf Hf O O Hf O O Hf O O O O Hf Hf O O Hf O Hf O Hf Hf O Hf Hf O Cs O O O Gd O O Gd O Cs O Gd O Cs Cs Gd", "tags": "1111101001001000110101010100110100111100100110101001001000011110010110111121112112111211121211222122111121221212211111122222212121221122221222221111111111111111", "positions_angstrom": [[8.678, 2.833, 16.009], [5.98, 0.657, 16.007], [3.923, 9.8, 14.192], [10.163, 10.071, 11.772], [8.238, 5.162, 12.746], [1.683, 9.349, 5.984], [9.291, 6.682, 9.691], [3.358, 4.165, 8.58], [4.925, 0.256, 5.742], [8.941, 7.853, 10.78], [9.61, 0.079, 6.169], [5.833, 0.377, 8.209], [2.688, 4.927, 13.646], [0.012, 7.313, 8.861], [5.95, 8.423, 5.413], [5.747, 9.278, 8.479], [7.369, 2.74, 9.819], [2.645, 6.227, 12.668], [7.364, 8.308, 6.257], [5.713, 1.884, 16.971], [2.105, 6.207, 7.828], [1.697, 4.601, 10.266], [8.967, 1.576, 5.991], [8.596, 4.242, 15.297], [4.511, 8.769, 7.533], [5.349, 9.516, 10.024], [7.072, 8.589, 7.84], [4.584, 9.181, 5.939], [8.489, 3.004, 11.038], [2.608, 3.644, 12.608], [1.116, 0.447, 8.289], [3.885, 5.025, 14.689], [8.209, 4.13, 6.681], [3.106, 8.949, 5.261], [0.061, 4.104, 12.386], [3.564, 8.523, 11.882], [6.492, 1.468, 10.466], [4.621, 0.468, 11.918], [8.014, 2.541, 6.913], [8.266, 6.064, 8.581], [10.056, 8.416, 11.898], [0.682, 6.831, 7.456], [0.907, 7.991, 6.378], [0.962, 2.058, 11.174], [5.065, 0.71, 10.354], [1.533, 2.036, 8.274], [0.976, 0.432, 11.294], [8.243, 2.182, 8.485], [9.623, 5.349, 10.484], [2.145, 10.183, 7.296], [6.48, 2.259, 6.505], [1.37, 3.599, 11.524], [10.131, 0.107, 7.726], [10.202, 5.732, 6.8], [7.199, 2.761, 17.006], [7.892, 6.78, 6.088], [8.597, 5.654, 7.031], [3.987, 2.076, 7.314], [8.492, 9.428, 5.849], [6.449, 3.986, 9.618], [2.547, 7.333, 11.508], [3.208, 6.676, 10.126], [8.622, 1.473, 15.171], [5.31, 1.259, 6.946], [0.48, 10.253, 5.29], [3.809, 1.645, 9.747], [3.064, 2.584, 8.513], [1.302, -0.105, 9.794], [2.087, 0.098, 12.43], [2.675, 5.5, 9.148], [3.576, 9.962, 12.651], [9.092, 4.374, 11.662], [3.588, 6.664, 20.43], [5.119, 9.461, 18.493], [1.822, 8.082, 22.481], [8.021, -0.48, 18.412], [6.988, 8.183, 18.723], [5.345, 6.897, 18.611], [8.821, 8.082, 22.48], [3.571, 8.023, 18.875], [1.842, 5.563, 20.177], [3.572, 7.755, 24.294], [5.388, 4.08, 18.866], [2.003, 4.21, 18.385], [0.013, -0.624, 20.545], [1.818, 0.109, 22.28], [0.099, 3.151, 18.754], [0.21, 4.173, 20.576], [3.489, 4.121, 20.601], [5.321, 2.83, 22.48], [7.014, 1.441, 20.594], [8.822, 2.833, 22.483], [5.378, 5.602, 20.199], [9.156, 1.914, 19.39], [3.571, 0.062, 24.234], [0.07, 5.315, 24.245], [3.573, 9.194, 22.763], [8.787, 4.39, 18.758], [7.072, 5.313, 24.239], [1.823, 2.833, 22.478], [0.17, 6.747, 20.191], [6.993, 9.352, 20.596], [3.614, 9.395, 20.621], [5.356, 0.215, 20.146], [0.074, 2.504, 24.293], [0.324, 6.598, 16.44], [5.321, 6.609, 23.87], [0.07, 9.196, 22.764], [7.274, 2.96, 19.259], [7.07, 2.504, 24.295], [3.536, 7.693, 16.779], [0.071, 7.757, 24.293], [8.819, 0.11, 22.283], [5.717, 1.571, 18.578], [3.599, 2.935, 18.923], [7.102, 4.262, 20.726], [3.683, 1.367, 20.154], [8.653, 0.179, 20.19], [8.892, 5.813, 20.159], [8.821, 6.61, 23.871], [8.823, 5.361, 22.286], [3.573, 5.313, 24.242], [5.321, 1.358, 23.869], [5.319, 0.108, 22.284], [0.071, 0.063, 24.236], [1.905, 0.091, 20.105], [7.07, 7.755, 24.294], [10.27, 9.332, 16.822], [5.319, 5.356, 22.286], [1.985, 6.735, 18.507], [8.822, 1.358, 23.869], [1.82, 6.61, 23.874], [1.529, 1.737, 19.0], [7.102, 6.74, 20.313], [0.072, 3.948, 22.771], [5.322, 8.08, 22.478], [3.572, 3.947, 22.769], [7.072, 0.062, 24.241], [0.224, 7.85, 17.983], [7.072, 3.945, 22.768], [1.82, 5.361, 22.289], [1.822, 1.358, 23.866], [7.073, 9.196, 22.767], [3.571, 2.504, 24.294], [6.077, 6.401, 11.098], [6.89, 8.35, 16.577], [1.365, 4.968, 14.597], [1.027, 7.842, 11.384], [8.362, -0.47, 16.234], [1.9, 9.271, 18.642], [4.262, 2.62, 16.882], [9.854, 5.825, 14.357], [10.036, 2.778, 16.907], [6.232, 2.672, 13.322], [8.823, 7.317, 18.567], [4.914, 9.182, 16.048], [9.726, 7.872, 13.364], [1.516, 0.987, 15.411], [6.223, 5.524, 16.121], [2.391, 5.772, 16.504]]}, "run_times": ["melt and quench of 2 cells with the learned potential PET-MAD, 64 runs (160 atoms): 2,176 to 5,678 s each on 4 vCPUs (AMD EPYC, Intel Xeon).", "r²SCAN relaxation in VASP, 126 runs (160 atoms): 1,190 to 7,216 s each on 16 vCPUs (AMD EPYC, Intel Xeon).", "HSE06 single point in VASP, 4 runs (160 atoms): 1,273 to 1,780 s each on 16 vCPUs (AMD EPYC, Intel Xeon)."]}